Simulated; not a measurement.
{"formula": "Ge", "space_group": "Fd-3m", "property": "relaxed structure and ground state", "method": {"name": "OFR2", "program": "VASP 6.6.1", "in_general": "The crystal is relaxed with density functional theory in VASP, a plane-wave PAW code, using OFR2, a meta-GGA functional that takes the density's Laplacian in place of the orbitals' kinetic energy, with spin. DFT starts from a learned potential's guess (PET-MAD or PET-OMat) where that lies near the starting structure, and from the starting structure too where the guess goes far. A few collinear magnetic orders are tried wherever a moment survives, and the relaxation keeps the starting symmetry unless such an order lowers it. All this is at 0 K, for perfectly ordered crystals, without zero-point energy, spin–orbit coupling, a Hubbard U or long-range dispersion forces. VASP gives the energies, forces and stresses, and our own optimiser moves the atoms and the cell, with the stress corrected for the finite cutoff. In our tests 14 of 17 magnets with up to four atoms gave a result, for 4 to 38 core-hours each, and most larger ones hadn't after three hours on 16 CPUs. Its stress missed its energy's slope by enough to move the volumes of elemental H, Mn and Fe by 4 to 5%, and its forces on Zr were noisy by up to 0.08 eV/Å. Two elements that it doesn't take here converged in it to energies that seem too low by over 0.1 eV per atom, and a compound could do the same."}, "values": {"volume_Å3_per_atom": 22.5, "density_g_per_cm3": 5.36, "formation_energy_eV_per_atom": 0.0, "band_gap_eV": 0.26, "least_direct_gap_eV": 0.26, "magnetic_order": "none"}, "structure": {"origin_choice": 2, "cell": {"a": 5.646}, "sites": [["Ge", "8a", 0.125, 0.125, 0.125]], "relaxed_in": "OFR2", "starting_structure": "a measured one from the Crystallography Open Database", "before_relaxation": {"space_group": "Fd-3m", "origin_choice": 2, "cell": {"a": 5.658}, "sites": [["Ge", "8a", 0.125, 0.125, 0.125]]}}, "measured": ["Measured at 298 K: a = 5.658 Å (Hom et al., Journal of Applied Crystallography, 1975; COD 9011999). The relaxed volume is 0.6% smaller."], "notes_on_the_results": {"notes": ["Relaxed Ge: space group Fd-3m, 2 atoms in the primitive cell, 22.50 Å³ per atom, 5.36 g/cm³", "Neighbours: Ge has 4 Ge at 2.44 Å [tetrahedron].", "Formation energy: 0.000 eV per atom, from Ge (space group Fd-3m).", "Magnetism: no moments survive from a start with parallel spins.", "Band gap (OFR2): 0.26 eV, direct, at Γ."]}, "run_times": {"this_calculation": ["VASP, OFR2 single point, 2 runs (2 atoms): 16 s (5×5×5 k-mesh, spin-polarised, light settings) and 21 s (432 k-points) on 4 vCPUs (Intel Xeon).", "The learned potential PET-OMat, finite-difference Hessian to precondition DFT's relaxation, 2 runs (2 atoms): 6 to 12 s each on 4 vCPUs (Intel Xeon).", "VASP, OFR2 relaxation, 2 runs (2 atoms): 45 s (1,024 k-points, 2 steps) and 48 s (432 k-points, 3 steps) on 4 vCPUs (Intel Xeon).", "VASP, OFR2 single point with band energies (2 atoms, 432 k-points, bands at 130 k-points): 91 s on 4 vCPUs (AMD EPYC).", "Together these used 16 vCPU-minutes."]}}